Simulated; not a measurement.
{"formula": "Pt2Cu3Au3", "space_group": "Immm", "property": "electric field gradients and quadrupole couplings", "method": {"name": "r²SCAN", "program": "dft", "known_error": "These runs use's own PAW data, which differ from the ground state's."}, "notes": ["The gradients are for atoms at rest. Vzz is the tensor's principal value of largest size. A coupling is the size of eQVzz/h, for the isotope's tabulated quadrupole moment Q (Stone, IAEA, INDC(NDS)-0833, 2021). A site's number counts its element's sites in the structure's order.", "Spin–orbit coupling is left out, which can move the gradients at and beside Pt and Au. In our tests it moved some heavy elements' by next to nothing, and Bi's in Bi₂Se₃ by over half.", "At Pt, Cu1 and Cu2, a coarser mesh of k-points may change the gradient by up to a quarter, or by 0.04 × 10²¹ V/m² where it is small.", "We haven't compared a gradient at Pt with measurement, so the known error doesn't cover it."], "caution": "Some of these results are doubtful; see the notes after them.", "structure": {"cell": {"a": 3.727, "b": 4.012, "c": 15.847}, "sites": [["Pt", "4i", 0, 0, 0.2528], ["Cu", "2a", 0, 0, 0], ["Cu", "4j", 0.5, 0, 0.3711], ["Au", "2c", 0.5, 0.5, 0], ["Au", "4j", 0.5, 0, 0.1214]], "relaxed_in": "r²SCAN", "starting_structure": "a calculated one from the Alexandria database"}, "values": {"sites": {"Pt": {"Vzz_1e21_V_per_m2": 3.8, "asymmetry": 0.04}, "Cu1": {"Vzz_1e21_V_per_m2": -1.48, "asymmetry": 0.7, "isotope": "63Cu", "quadrupole_coupling_size_MHz": 7.87, "highest_NQR_line_MHz": 4.25}, "Cu2": {"Vzz_1e21_V_per_m2": -0.56, "asymmetry": 0.13, "isotope": "63Cu", "quadrupole_coupling_size_MHz": 2.97, "highest_NQR_line_MHz": 1.49}, "Au1": {"Vzz_1e21_V_per_m2": 11.8, "asymmetry": 0.27, "Vzz_axis": "along a", "isotope": "197Au", "quadrupole_coupling_size_MHz": 156, "highest_NQR_line_MHz": 78.8}, "Au2": {"Vzz_1e21_V_per_m2": 6.85, "asymmetry": 0.95, "Vzz_axis": "along a", "isotope": "197Au", "quadrupole_coupling_size_MHz": 90.6, "highest_NQR_line_MHz": 51.7}}}, "ground_state": {"method": "r²SCAN", "program": "dft", "energy_above_hull_meV_per_atom": 56, "magnetic_order": "none"}, "notes_on_the_results": {"notes": ["By Löwdin's projections in the DFT code, Au1's d orbitals hold 9.75 electrons, and dxy + dx²−y² − (dxz + dyz)/2 − dz² is −0.02, with z along the axis of Vzz; Au2's d orbitals hold 9.72 electrons, and dxy + dx²−y² − (dxz + dyz)/2 − dz² is −0.02, with z along the axis of Vzz. These counts move charge from anions to cations, so they compare only between sites with like neighbours, and to about 0.03 electron. A positive imbalance makes Vzz more positive, but uneven p orbitals, which aren't counted, often outweigh it.", "The gradient at Pt is what is left of large parts that cancel.", "The gradient at Au1 and Au2 is less sure than the known error says. Those of linear gold(I) were 11 to 38% too small, and those of square-planar gold(III) up to 1.9 mm/s off, most of all where the measured one is near zero.", "Where the asymmetry is near 1, Vzz's sign and axis say little."]}, "run_times": {"this_property": ["r²SCAN single point with electric field gradients (8 atoms, 3,456 k-points): 71 s on 4 vCPUs (Intel Xeon).", "r²SCAN single point with electric field gradients on a coarser k-mesh as a check (8 atoms, 1,600 k-points): 42 s on 4 vCPUs (Intel Xeon).", "r²SCAN single point (8 atoms, 720 k-points): 63 s on 4 vCPUs (Intel Xeon).", "Together these used 12 vCPU-minutes."]}}